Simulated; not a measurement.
{"formula": "Ni4AuS8", "space_group": "F-43m", "property": "Bader charges", "method": {"name": "r²SCAN, with Bader's analysis of the density", "program": "our DFT code", "known_error": "In our tests on over 100 crystals, our DFT code's and VASP's mean charges of an element differed by 0.01 e in the median, and by about 0.3 e at most, in perchlorates, where our DFT code's match a calculation with all the electrons."}, "notes": ["A Bader charge is not an oxidation state: in a salt it's usually smaller, and in an alloy it also counts how the atoms share the space.", "Our own script averages the atoms' charges, and gives any maximum of the density on a bond between two like atoms of a non-metal or metalloid to those atoms.", "Electrons between the atoms, as in an electride, count as an atom's unless the density has a maximum there.", "The values leave out spin–orbit coupling."], "structure": {"cell": {"a": 9.638}, "sites": [["Ni", "16e", 0.378, 0.378, 0.378], ["Au", "4a", 0, 0, 0], ["S", "16e", 0.1419, 0.1419, 0.1419], ["S", "16e", 0.6119, 0.6119, 0.6119]], "relaxed_in": "r²SCAN", "starting_structure": "a calculated one from the Alexandria database"}, "values": {"mean_charges_e": {"Ni": 0.74, "Au": 0.26, "S": -0.4}, "mean_basin_volumes_Å3": {"Ni": 9.3, "Au": 22.9, "S": 20.4}}, "ground_state": {"method": "r²SCAN", "program": "our DFT code", "energy_above_hull_meV_per_atom": 106, "magnetic_order": "none"}, "run_times": {"this_property": ["Our DFT code, r²SCAN single point with Bader charges (13 atoms, 432 k-points): 23 s on 4 vCPUs (AMD EPYC)."]}}